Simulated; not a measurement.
{"formula": "Zr5ZnAs3", "space_group": "P6_3/mcm", "property": "relaxed structure and formation energy", "method": {"name": "r²SCAN", "program": "dft", "known_error": "On compounds other than oxides and halides in our tests, it missed measured formation enthalpies by 0.06 eV per atom and volumes by 1.6% on average. Its competing phases and elements may have used any of our builds. Put on one zero, their energies agreed within 0.13 meV per atom in nine of ten, but about one magnetic run in fifty ended in another state."}, "notes": ["A learned potential took the relaxation's first steps, and DFT finished it. No distortion of lower symmetry was looked for, except any that an order of spins or orbitals brings, so the crystal may be unstable against one.", "The hull is built from a list of measured and predicted phases of these elements, in the same method. Most of those were relaxed by a learned potential and then loosely by DFT, which in a few left the potential's cell as it was.", "In our tests the cohesive energies of 22 transition metals missed by 0.4 eV per atom on average, and a compound carries its elements' errors in proportion.", "The states at the Fermi level are averaged over about 0.1 eV.", "A label such as Zr1 counts that element's sites, in the structure's order.", "Our list of phases has no other structure of this formula, so none was compared."], "structure": {"cell": {"a": 8.248, "c": 5.643}, "sites": [["Zr", "4d", "1/3", "2/3", 0], ["Zr", "6g", 0.2758, 0, 0.25], ["Zn", "2b", 0, 0, 0], ["As", "6g", 0.6177, 0, 0.25]], "relaxed_in": "r²SCAN", "before_relaxation": {"source": "a guess, made by putting other elements into another crystal's structure, and relaxing or resizing it with learned potentials", "space_group": "P6_3/mcm", "cell": {"a": 8.259, "c": 5.66}, "sites": [["Zr", "4d", "1/3", "2/3", 0], ["Zr", "6g", 0.275, 0, 0.25], ["Zn", "2b", 0, 0, 0], ["As", "6g", 0.617, 0, 0.25]]}}, "values": {"formation_energy_eV_per_atom": -0.98, "energy_above_hull_meV_per_atom": 83, "cohesive_energy_eV_per_atom": 5.26, "band_gap_eV": 0.0, "states_at_fermi_level_per_eV_per_atom": 0.39, "unenhanced_sommerfeld_coefficient_mJ_per_K2_per_mol_of_atoms": 0.92, "density_g_per_cm3": 7.45, "volume_Å3_per_atom": 18.47, "magnetic_order": "none", "dimensions_of_bonding": 3, "is_polar": false, "nearest_neighbours_Å": {"Zr–Zn": 2.68, "Zr–As": 2.82, "Zr–Zr": 2.82}, "neighbours": {"Zr1": "8 Zr (2 at 2.82 and 6 at 3.33 Å) and 6 As at 2.93 Å [ZrAs₆ octahedron, angles 71 to 99°]", "Zr2": "2 Zn at 2.68 Å, 5 As (3 at 2.82 and 2 at 2.95 Å) and 8 Zr (4 at 3.33 and 4 at 3.62 Å) [distorted ZrAs₅ trigonal bipyramid]", "Zn": "6 Zr at 2.68 Å and 2 Zn at 2.82 Å", "As": "9 Zr (3 at 2.82, 4 at 2.93 and 2 at 2.95 Å)"}, "lowest_mixture_of_other_formulas": [{"formula": "Zr3As2", "space_group": "Pnma", "share_of_atoms": 0.833, "formation_energy_eV_per_atom": -1.201, "structure_is_from": "the Materials Project"}, {"formula": "ZrZn2", "space_group": "Fd-3m", "share_of_atoms": 0.167, "formation_energy_eV_per_atom": -0.374, "structure_is_from": "the Materials Project"}], "energy_above_that_mixture_meV_per_atom": 83}, "notes_on_the_results": {"notes": ["Through its 6 As, Zr1 shares faces with 8 Zr, edges with 3 Zr, and corners with 18 Zr (Zr–As–Zr 124 to 144°). Through its 5 As, Zr2 shares faces with 4 Zr, edges with 6 Zr, and corners with 16 Zr (Zr–As–Zr 89 to 145°). That count leaves out Zn.", "The formation energy is relative to ω-Zr (lower in r²SCAN than its usual form), hcp Zn and black As (not its usual form).", "The relaxed crystal is itself among the listed phases, one built by analogy with a form of Zr₅ZnSb₃.", "No lower state came from starting with parallel spins."]}, "run_times": {"relaxation_and_ground_state": ["The learned potential PET-MAD, first guess at the structure, which DFT may not use (18 atoms): 12 s on 4 vCPUs (AMD EPYC).", "r²SCAN single point, 3 runs (18 atoms): from 27 s (36 k-points, spin-polarised) to 47 s (324 k-points) on 4 vCPUs (Intel Xeon), summing to 1.7 min.", "r²SCAN single point, 2 runs (18 atoms, 175 k-points, spin-polarised, light settings): 10 to 13 s each on 16 vCPUs (Intel Xeon).", "r²SCAN relaxation (18 atoms, 175 k-points, 5 steps): 8 s on 16 vCPUs (AMD EPYC).", "r²SCAN single point with band energies (18 atoms, 175 k-points, bands at 78 k-points): 22 s on 16 vCPUs (Intel Xeon).", "Together these used 22 vCPU-minutes."]}}